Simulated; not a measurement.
{"series": "On surfaces of Al₂O₃ that end in a halide, Si(CH₃)₃(NMe₂) hands one NMe₂ to a metal atom, and leaves with one of the surface's halogen atoms", "what_changes": "the face or the site", "about": "These values are gathered from the members' own records, and the series may have further members that aren't given here. A pair of members is compared in the methods that have both. The methods disagree on it if two put it in opposite orders, each by more than any stated margin, and it's otherwise too close to tell if one is within that margin. Signs are counted likewise. A percentage is null where the mean size is within the margin. Agreement between methods doesn't show that they're right.", "quantities": [{"quantity": "the barrier from the lowest earlier minimum on the surface to the saddle, in eV", "methods_and_checks": ["A model of a step in thermal atomic layer etching. Materials and reagents are varied systematically, so this pair needn't be a known or workable etch. A star marks what is bound to the surface. Each gas is the one written molecule, though some would condense or form dimers, as those of Al and Ga do strongly. Plane-wave PAW DFT on slabs in the DFT code, with no zero-point terms. A learned potential proposed the structures, r²SCAN+rVV10 converged them, and any other method is a single point on those. This sort missed our check against the temperatures at which chlorosilanes begin to exchange Cl for F on fluoride powders, which tests only an order. Over 14 cases, the path's highest point over the free reagent in r²SCAN+rVV10 put 16 of 22 like pairs (73%) in the measured order, where the mark was 75% and chance gives 50%. No other reagent or sort of surface was tested. Si(CH₃)₄, which doesn't react, lay above SiCl₄ on 5 of the 5 fluorides that have both values, where the mark was 5 of 6. No single step's measured barrier was found. RPBE has no dispersion term, so can put a state that dispersion binds, as it does a large adsorbed molecule, far too high. The methods' agreement is therefore also counted without it. A search with twice the effort and another seed led DFT to a highest saddle or a product over 0.1 eV lower in 8 of 28 repeated cases (by up to 1.19 eV), and to another sort of outcome in 3. On bare oxides alone, it found a lower one in 4 of 7. "], "members": [{"member": "amorphous Al₂O₃ with 7.2 F per nm²", "note": "F* + Si(CH₃)₃(NMe₂) → NMe₂* + SiF(CH₃)₃. NMe₂ is dimethylamide. Si goes to a terminal F of the same Al atom. The path starts after a move of one of the surface's F, whose barrier is unknown. In r²SCAN+rVV10 this path's own products lie 0.1 eV above the saddle. No path was converged up to one of its minima, so a higher saddle may lie there. It's on the prepared surface, which can rebuild to a lower form. Its own record lists a doubt. It counts from the gas bound at another site.", "r²SCAN+rVV10": 1.57, "HSE06-D3(BJ)": 1.62, "rev-vdW-DF2": 1.6, "RPBE": 1.52, "ωB97M-V": 1.65}, {"member": "fluorinated α-Al₂O₃(0001), with 10.2 F per nm²", "note": "F* + Si(CH₃)₃(NMe₂) → NMe₂* + SiF(CH₃)₃. NMe₂ is dimethylamide. Si goes to a terminal F of the same Al atom. In r²SCAN+rVV10 this path's own products lie 0.1 eV above the saddle. It's on the prepared surface, which can rebuild to a lower form. Its own record lists a doubt.", "r²SCAN+rVV10": 1.24, "HSE06-D3(BJ)": 1.22, "rev-vdW-DF2": 1.18, "RPBE": 1.2, "ωB97M-V": 1.25}, {"member": "fluorinated α-Al₂O₃(0001), with 15.3 F per nm²", "note": "F* + Si(CH₃)₃(NMe₂) → NMe₂* + SiF(CH₃)₃. NMe₂ is dimethylamide. Si goes to a bridging F of the same Al atom. The path also pulls the metal atom from its site. In r²SCAN+rVV10 this path's own products lie 0.4 eV above the saddle. No path was converged up to one of its minima, so a higher saddle may lie there. Its path ends far above the lowest product."}], "agreement": {"margin": 0.03, "all methods but RPBE": {"on_each_member's_sign": {"agree": 2, "disagree": 0}, "on_each_pair's_order": {"agree": 1, "disagree": 0}}, "all methods": {"on_each_member's_sign": {"agree": 2, "disagree": 0}, "on_each_pair's_order": {"agree": 1, "disagree": 0}}, "HSE06-D3(BJ) against r²SCAN+rVV10": {"on_each_member's_sign": {"agree": 2, "disagree": 0}, "on_each_pair's_order": {"agree": 1, "disagree": 0}, "mean_difference": 0.015, "mean_absolute_difference_as_percent_of_the_mean_size": 2.5, "mean_absolute_difference_in_changes_between_members_as_percent_of_their_mean_size": 21.2}, "rev-vdW-DF2 against r²SCAN+rVV10": {"on_each_member's_sign": {"agree": 2, "disagree": 0}, "on_each_pair's_order": {"agree": 1, "disagree": 0}, "mean_difference": -0.015, "mean_absolute_difference_as_percent_of_the_mean_size": 3.2, "mean_absolute_difference_in_changes_between_members_as_percent_of_their_mean_size": 27.3}, "ωB97M-V against r²SCAN+rVV10": {"on_each_member's_sign": {"agree": 2, "disagree": 0}, "on_each_pair's_order": {"agree": 1, "disagree": 0}, "mean_difference": 0.045, "mean_absolute_difference_as_percent_of_the_mean_size": 3.2, "mean_absolute_difference_in_changes_between_members_as_percent_of_their_mean_size": 21.2}, "RPBE against r²SCAN+rVV10": {"on_each_member's_sign": {"agree": 2, "disagree": 0}, "on_each_pair's_order": {"agree": 1, "disagree": 0}, "mean_difference": -0.045, "mean_absolute_difference_as_percent_of_the_mean_size": 3.2, "mean_absolute_difference_in_changes_between_members_as_percent_of_their_mean_size": 3.0}}}, {"quantity": "the saddle's energy from the gas, in eV", "methods_and_checks": ["A model of a step in thermal atomic layer etching. Materials and reagents are varied systematically, so this pair needn't be a known or workable etch. A star marks what is bound to the surface. Each gas is the one written molecule, though some would condense or form dimers, as those of Al and Ga do strongly. Plane-wave PAW DFT on slabs in the DFT code, with no zero-point terms. A learned potential proposed the structures, r²SCAN+rVV10 converged them, and any other method is a single point on those. This sort missed our check against the temperatures at which chlorosilanes begin to exchange Cl for F on fluoride powders, which tests only an order. Over 14 cases, the path's highest point over the free reagent in r²SCAN+rVV10 put 16 of 22 like pairs (73%) in the measured order, where the mark was 75% and chance gives 50%. No other reagent or sort of surface was tested. Si(CH₃)₄, which doesn't react, lay above SiCl₄ on 5 of the 5 fluorides that have both values, where the mark was 5 of 6. No single step's measured barrier was found. RPBE has no dispersion term, so can put a state that dispersion binds, as it does a large adsorbed molecule, far too high. The methods' agreement is therefore also counted without it. A search with twice the effort and another seed led DFT to a highest saddle or a product over 0.1 eV lower in 8 of 28 repeated cases (by up to 1.19 eV), and to another sort of outcome in 3. On bare oxides alone, it found a lower one in 4 of 7. "], "members": [{"member": "amorphous Al₂O₃ with 7.2 F per nm²", "note": "F* + Si(CH₃)₃(NMe₂) → NMe₂* + SiF(CH₃)₃. NMe₂ is dimethylamide. Si goes to a terminal F of the same Al atom. The path starts after a move of one of the surface's F, whose barrier is unknown. In r²SCAN+rVV10 this path's own products lie 0.1 eV above the saddle. No path was converged up to one of its minima, so a higher saddle may lie there. It's on the prepared surface, which can rebuild to a lower form. Its own record lists a doubt.", "r²SCAN+rVV10": -0.22, "HSE06-D3(BJ)": -0.21, "rev-vdW-DF2": -0.09, "RPBE": 0.93, "ωB97M-V": -0.23}, {"member": "fluorinated α-Al₂O₃(0001), with 10.2 F per nm²", "note": "F* + Si(CH₃)₃(NMe₂) → NMe₂* + SiF(CH₃)₃. NMe₂ is dimethylamide. Si goes to a terminal F of the same Al atom. In r²SCAN+rVV10 this path's own products lie 0.1 eV above the saddle. It's on the prepared surface, which can rebuild to a lower form. Its own record lists a doubt.", "r²SCAN+rVV10": -0.42, "HSE06-D3(BJ)": -0.36, "rev-vdW-DF2": -0.17, "RPBE": 1.4, "ωB97M-V": -0.46}, {"member": "fluorinated α-Al₂O₃(0001), with 15.3 F per nm²", "note": "F* + Si(CH₃)₃(NMe₂) → NMe₂* + SiF(CH₃)₃. NMe₂ is dimethylamide. Si goes to a bridging F of the same Al atom. The path also pulls the metal atom from its site. In r²SCAN+rVV10 this path's own products lie 0.4 eV above the saddle. No path was converged up to one of its minima, so a higher saddle may lie there. Its path ends far above the lowest product."}], "agreement": {"margin": 0.03, "all methods but RPBE": {"on_each_member's_sign": {"agree": 2, "disagree": 0}, "on_each_pair's_order": {"agree": 1, "disagree": 0}}, "all methods": {"on_each_member's_sign": {"agree": 0, "disagree": 2}, "on_each_pair's_order": {"agree": 0, "disagree": 1}}, "HSE06-D3(BJ) against r²SCAN+rVV10": {"on_each_member's_sign": {"agree": 2, "disagree": 0}, "on_each_pair's_order": {"agree": 1, "disagree": 0}, "mean_difference": 0.035, "mean_absolute_difference_as_percent_of_the_mean_size": 10.9, "mean_absolute_difference_in_changes_between_members_as_percent_of_their_mean_size": 25.0}, "rev-vdW-DF2 against r²SCAN+rVV10": {"on_each_member's_sign": {"agree": 2, "disagree": 0}, "on_each_pair's_order": {"agree": 1, "disagree": 0}, "mean_difference": 0.19, "mean_absolute_difference_as_percent_of_the_mean_size": 59.4, "mean_absolute_difference_in_changes_between_members_as_percent_of_their_mean_size": 60.0}, "ωB97M-V against r²SCAN+rVV10": {"on_each_member's_sign": {"agree": 2, "disagree": 0}, "on_each_pair's_order": {"agree": 1, "disagree": 0}, "mean_difference": -0.025, "mean_absolute_difference_as_percent_of_the_mean_size": 7.8, "mean_absolute_difference_in_changes_between_members_as_percent_of_their_mean_size": 15.0}, "RPBE against r²SCAN+rVV10": {"on_each_member's_sign": {"agree": 0, "disagree": 2}, "on_each_pair's_order": {"agree": 0, "disagree": 1}, "mean_difference": 1.48, "mean_absolute_difference_as_percent_of_the_mean_size": 464.1, "mean_absolute_difference_in_changes_between_members_as_percent_of_their_mean_size": 335.0}}}, {"quantity": "the adsorption energy, in eV", "methods_and_checks": ["A model of a step in thermal atomic layer etching. Materials and reagents are varied systematically, so this pair needn't be a known or workable etch. A star marks what is bound to the surface. Each gas is the one written molecule, though some would condense or form dimers, as those of Al and Ga do strongly. Plane-wave PAW DFT on slabs in the DFT code, with no zero-point terms. A learned potential proposed the structures, r²SCAN+rVV10 converged them, and any other method is a single point on those. This sort missed our check against the temperatures at which chlorosilanes begin to exchange Cl for F on fluoride powders, which tests only an order. Over 14 cases, the path's highest point over the free reagent in r²SCAN+rVV10 put 16 of 22 like pairs (73%) in the measured order, where the mark was 75% and chance gives 50%. No other reagent or sort of surface was tested. Si(CH₃)₄, which doesn't react, lay above SiCl₄ on 5 of the 5 fluorides that have both values, where the mark was 5 of 6. No single step's measured barrier was found. RPBE has no dispersion term, so can put a state that dispersion binds, as it does a large adsorbed molecule, far too high. The methods' agreement is therefore also counted without it. A search with twice the effort and another seed led DFT to a highest saddle or a product over 0.1 eV lower in 8 of 28 repeated cases (by up to 1.19 eV), and to another sort of outcome in 3. On bare oxides alone, it found a lower one in 4 of 7. "], "members": [{"member": "amorphous Al₂O₃ with 7.2 F per nm²", "note": "F* + Si(CH₃)₃(NMe₂) → NMe₂* + SiF(CH₃)₃. NMe₂ is dimethylamide. It's on the prepared surface, which can rebuild to a lower form. Its own record lists a doubt.", "r²SCAN+rVV10": -1.79, "HSE06-D3(BJ)": -1.83, "rev-vdW-DF2": -1.69, "RPBE": -0.59, "ωB97M-V": -1.87}, {"member": "fluorinated α-Al₂O₃(0001), with 10.2 F per nm²", "note": "F* + Si(CH₃)₃(NMe₂) → NMe₂* + SiF(CH₃)₃. NMe₂ is dimethylamide. It's on the prepared surface, which can rebuild to a lower form. Its own record lists a doubt.", "r²SCAN+rVV10": -1.66, "HSE06-D3(BJ)": -1.58, "rev-vdW-DF2": -1.35, "RPBE": 0.2, "ωB97M-V": -1.71}, {"member": "fluorinated α-Al₂O₃(0001), with 15.3 F per nm²", "note": "F* + Si(CH₃)₃(NMe₂) → NMe₂* + SiF(CH₃)₃. NMe₂ is dimethylamide. Its own record lists a doubt.", "r²SCAN+rVV10": -0.49, "HSE06-D3(BJ)": -0.59, "rev-vdW-DF2": -0.42, "RPBE": 0.32, "ωB97M-V": -0.54}], "agreement": {"margin": 0.03, "all methods but RPBE": {"on_each_member's_sign": {"agree": 3, "disagree": 0}, "on_each_pair's_order": {"agree": 3, "disagree": 0}}, "all methods": {"on_each_member's_sign": {"agree": 1, "disagree": 2}, "on_each_pair's_order": {"agree": 3, "disagree": 0}}, "HSE06-D3(BJ) against r²SCAN+rVV10": {"on_each_member's_sign": {"agree": 3, "disagree": 0}, "on_each_pair's_order": {"agree": 3, "disagree": 0}, "mean_difference": -0.02, "mean_absolute_difference_as_percent_of_the_mean_size": 5.6, "mean_absolute_difference_in_changes_between_members_as_percent_of_their_mean_size": 13.8}, "rev-vdW-DF2 against r²SCAN+rVV10": {"on_each_member's_sign": {"agree": 3, "disagree": 0}, "on_each_pair's_order": {"agree": 3, "disagree": 0}, "mean_difference": 0.16, "mean_absolute_difference_as_percent_of_the_mean_size": 12.2, "mean_absolute_difference_in_changes_between_members_as_percent_of_their_mean_size": 18.5}, "ωB97M-V against r²SCAN+rVV10": {"on_each_member's_sign": {"agree": 3, "disagree": 0}, "on_each_pair's_order": {"agree": 3, "disagree": 0}, "mean_difference": -0.06, "mean_absolute_difference_as_percent_of_the_mean_size": 4.6, "mean_absolute_difference_in_changes_between_members_as_percent_of_their_mean_size": 2.3}, "RPBE against r²SCAN+rVV10": {"on_each_member's_sign": {"agree": 1, "disagree": 2}, "on_each_pair's_order": {"agree": 3, "disagree": 0}, "mean_difference": 1.29, "mean_absolute_difference_as_percent_of_the_mean_size": 98.2, "mean_absolute_difference_in_changes_between_members_as_percent_of_their_mean_size": 80.8}}}, {"quantity": "the reaction energy, in eV", "methods_and_checks": ["A model of a step in thermal atomic layer etching. Materials and reagents are varied systematically, so this pair needn't be a known or workable etch. A star marks what is bound to the surface. Each gas is the one written molecule, though some would condense or form dimers, as those of Al and Ga do strongly. Plane-wave PAW DFT on slabs in the DFT code, with no zero-point terms. A learned potential proposed the structures, r²SCAN+rVV10 converged them, and any other method is a single point on those. This sort missed our check against the temperatures at which chlorosilanes begin to exchange Cl for F on fluoride powders, which tests only an order. Over 14 cases, the path's highest point over the free reagent in r²SCAN+rVV10 put 16 of 22 like pairs (73%) in the measured order, where the mark was 75% and chance gives 50%. No other reagent or sort of surface was tested. Si(CH₃)₄, which doesn't react, lay above SiCl₄ on 5 of the 5 fluorides that have both values, where the mark was 5 of 6. No single step's measured barrier was found. RPBE has no dispersion term, so can put a state that dispersion binds, as it does a large adsorbed molecule, far too high. The methods' agreement is therefore also counted without it. A search with twice the effort and another seed led DFT to a highest saddle or a product over 0.1 eV lower in 8 of 28 repeated cases (by up to 1.19 eV), and to another sort of outcome in 3. On bare oxides alone, it found a lower one in 4 of 7. "], "members": [{"member": "amorphous Al₂O₃ with 7.2 F per nm²", "note": "F* + Si(CH₃)₃(NMe₂) → NMe₂* + SiF(CH₃)₃. NMe₂ is dimethylamide. It's on the prepared surface, which can rebuild to a lower form. The surface after is in the lowest form that was found with the ligand on that atom, and not the path's own. In that form the metal atom has moved by 3.0 Å, and the value includes that. Its own record lists a doubt.", "r²SCAN+rVV10": -0.53, "rev-vdW-DF2": -0.68, "RPBE": -0.61, "HSE06-D3(BJ)": -0.52, "ωB97M-V": -0.67}, {"member": "fluorinated α-Al₂O₃(0001), with 10.2 F per nm²", "note": "F* + Si(CH₃)₃(NMe₂) → NMe₂* + SiF(CH₃)₃. NMe₂ is dimethylamide. It's on the prepared surface, which can rebuild to a lower form. Its own record lists a doubt.", "r²SCAN+rVV10": -0.3, "HSE06-D3(BJ)": -0.35, "rev-vdW-DF2": -0.27, "RPBE": -0.13, "ωB97M-V": -0.32}, {"member": "fluorinated α-Al₂O₃(0001), with 15.3 F per nm²", "note": "F* + Si(CH₃)₃(NMe₂) → NMe₂* + SiF(CH₃)₃. NMe₂ is dimethylamide. The surface after is in the lowest form that was found with the ligand on that atom, and not the path's own. Its own record lists a doubt.", "r²SCAN+rVV10": 0.89, "rev-vdW-DF2": 0.95, "RPBE": 1.57, "HSE06-D3(BJ)": 0.8, "ωB97M-V": 0.82}], "agreement": {"margin": 0.03, "all methods but RPBE": {"on_each_member's_sign": {"agree": 3, "disagree": 0}, "on_each_pair's_order": {"agree": 3, "disagree": 0}}, "all methods": {"on_each_member's_sign": {"agree": 3, "disagree": 0}, "on_each_pair's_order": {"agree": 3, "disagree": 0}}, "rev-vdW-DF2 against r²SCAN+rVV10": {"on_each_member's_sign": {"agree": 3, "disagree": 0}, "on_each_pair's_order": {"agree": 3, "disagree": 0}, "mean_difference": -0.02, "mean_absolute_difference_as_percent_of_the_mean_size": 14.0, "mean_absolute_difference_in_changes_between_members_as_percent_of_their_mean_size": 14.8}, "HSE06-D3(BJ) against r²SCAN+rVV10": {"on_each_member's_sign": {"agree": 3, "disagree": 0}, "on_each_pair's_order": {"agree": 3, "disagree": 0}, "mean_difference": -0.0433, "mean_absolute_difference_as_percent_of_the_mean_size": 8.7, "mean_absolute_difference_in_changes_between_members_as_percent_of_their_mean_size": 7.0}, "ωB97M-V against r²SCAN+rVV10": {"on_each_member's_sign": {"agree": 3, "disagree": 0}, "on_each_pair's_order": {"agree": 3, "disagree": 0}, "mean_difference": -0.0767, "mean_absolute_difference_as_percent_of_the_mean_size": 13.4, "mean_absolute_difference_in_changes_between_members_as_percent_of_their_mean_size": 8.5}, "RPBE against r²SCAN+rVV10": {"on_each_member's_sign": {"agree": 3, "disagree": 0}, "on_each_pair's_order": {"agree": 3, "disagree": 0}, "mean_difference": 0.257, "mean_absolute_difference_as_percent_of_the_mean_size": 54.1, "mean_absolute_difference_in_changes_between_members_as_percent_of_their_mean_size": 53.5}}}]}